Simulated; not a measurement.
{"formula": "K6HgSe4", "space_group": "P6_3mc", "property": "large polarons", "method": {"name": "r²SCAN+rVV10, by Fröhlich's model and Feynman's solution of it, from the band masses, the Born charges and the vibrations at Γ, with the response to a field in r²SCAN", "program": "dft", "known_error": "In our tests on six simple semiconductors and halides, the electrons' coupling lay within 20% of the value that follows from measurements in five (listed by Devreese, arXiv:cond-mat/0004497) and was half of it in CuCl (whose measured phonon we took from memory), and holes, edges of d or f bands and compounds of Pb, Bi or Po weren't tested."}, "notes": ["Spin–orbit coupling is left out. Where an edge is made of the levels of Hg or Se, other than s levels, it can change that carrier's mass severalfold, and the other values change with the mass.", "Masses are in electron masses, at the polar phonons' energy from each band edge, and α is the Fröhlich coupling. The model leaves out short-range forces, which can trap a carrier whatever its α.", "The remaining notes are on the crystal's structure and ground state.", "The gap in r²SCAN+rVV10 is typically 20 to 30% too narrow, by our tests."], "caution": "Some of these results are doubtful; see the notes after them.", "structure": {"cell": {"a": 10.352, "c": 7.795}, "sites": [["K", "6c", 0.1495, 0.8505, 0], ["K", "6c", 0.4754, 0.5246, 0.3227], ["Hg", "2b", "1/3", "2/3", 0.6974], ["Se", "2b", "1/3", "2/3", 0.0481], ["Se", "6c", 0.1893, 0.8107, 0.5937]], "relaxed_in": "r²SCAN+rVV10", "starting_structure": "a calculated one from the Materials Project"}, "values": {"electron_frohlich_coupling": 1.8, "electron_polaron_binding_meV": 38, "electron_polaron_mass_m_e": 0.44, "hole_frohlich_coupling": 4.39, "hole_polaron_binding_meV": 97, "hole_polaron_mass_m_e": null, "mean_longitudinal_polar_phonon_meV": 21}, "ground_state": {"method": "r²SCAN+rVV10", "program": "dft", "energy_above_hull_meV_per_atom": 0, "magnetic_order": "none"}, "notes_on_the_results": {"notes": ["ε∞ is 3.86 and ε₀ is 7.49, and 1/ε∞ − 1/ε₀, as a mean over directions, is 0.126. The longitudinal polar modes that screen most lie between 18 and 24 meV.", "Electrons, at Γ: the conductivity mass is 0.31, and α uses ⟨√m⟩² = 0.31. Summed over the polar modes, α is 1.80, and with a mean phonon of 21 meV the length √(ħ/2mω) is 24.3 Å. The polaron is bound by 38.3 meV, and its mass is 0.44.", "Holes, at Γ: the conductivity mass is 1.3, and α uses ⟨√m⟩² = 1.8. Summed over the polar modes, α is 4.39, and with a mean phonon of 21 meV the length √(ħ/2mω) is 10.0 Å. The polaron is bound by 96.8 meV, and its mass is 21. With the band's anisotropy, the coupling is taken to add to the polaron's mass as α = 7.16 would in a round band. By direction and band, the masses run from about 0.41 to 4.7 or more, so one mass stands for them only roughly. The polaron's mass counts as no value, since at so strong a coupling it rises steeply with any error in α, and the carrier may trap itself."]}, "run_times": {"this_property": ["r²SCAN+rVV10 finite-difference Γ-point phonons with their ground state (22 atoms, 36 k-points): 3.3 min on 16 vCPUs (AMD EPYC).", "r²SCAN DFPT permittivity and Born charges with their ground state (22 atoms, 36 k-points, further k-points of its own for the field's response): 56 s on 16 vCPUs (AMD EPYC).", "r²SCAN+rVV10 single point with band energies (22 atoms, 3×3×3 k-mesh, bands at 42 k-points): 32 s on 16 vCPUs (AMD EPYC).", "Together these used 76 vCPU-minutes."]}}